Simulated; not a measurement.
{"formula": "CsK2MgBr5", "space_group": "Immm", "property": "electric field gradients and quadrupole couplings", "method": {"name": "r²SCAN+rVV10", "program": "dft", "known_error": "In our tests on 74 crystals, 83 quadrupole couplings of various elements lay typically 10% from the measured ones, and within 25% four times in five, though small ones can be far off."}, "notes": ["The gradients are for atoms at rest. Vzz is the tensor's principal value of largest size. A coupling is the size of eQVzz/h, for the isotope's tabulated quadrupole moment Q (Stone, IAEA, INDC(NDS)-0833, 2021). A site's number counts its element's sites in the structure's order.", "The remaining notes are on the crystal's structure and ground state.", "The gap of a halide in r²SCAN+rVV10 is typically 25 to 35% too narrow, by our tests."], "structure": {"cell": {"a": 5.181, "b": 7.764, "c": 15.295}, "sites": [["Cs", "2a", 0, 0, 0], ["K", "4j", 0.5, 0, 0.2918], ["Mg", "2c", 0.5, 0.5, 0], ["Br", "2d", 0.5, 0, 0.5], ["Br", "8l", 0, 0.2406, 0.3727]], "relaxed_in": "r²SCAN+rVV10", "starting_structure": "a calculated one from the Alexandria database"}, "values": {"sites": {"Cs": {"Vzz_1e21_V_per_m2": 4.34, "asymmetry": 0.39, "isotope": "133Cs", "quadrupole_coupling_size_MHz": 0.36, "highest_NQR_line_MHz": 0.076}, "K": {"Vzz_1e21_V_per_m2": -0.98, "asymmetry": 0.3, "isotope": "39K", "quadrupole_coupling_size_MHz": 1.43, "highest_NQR_line_MHz": 0.727}, "Mg": {"Vzz_1e21_V_per_m2": 0.109, "asymmetry": 0.76, "isotope": "25Mg", "quadrupole_coupling_size_MHz": 0.524, "highest_NQR_line_MHz": 0.144}, "Br1": {"Vzz_1e21_V_per_m2": 16.7, "asymmetry": 0.03, "Vzz_axis": "along a (towards a neighbouring Mg)", "isotope": "79Br", "quadrupole_coupling_size_MHz": 125, "highest_NQR_line_MHz": 62.5}, "Br2": {"Vzz_1e21_V_per_m2": 9.25, "asymmetry": 0.32, "Vzz_axis": "towards a neighbouring Mg", "isotope": "79Br", "quadrupole_coupling_size_MHz": 69.0, "highest_NQR_line_MHz": 35.1}}}, "ground_state": {"method": "r²SCAN+rVV10", "program": "dft", "energy_above_hull_meV_per_atom": 28, "magnetic_order": "none"}, "notes_on_the_results": {"notes": ["By Löwdin's projections, Br1's p orbital along the axis of Vzz holds 1.86 electrons, and the two across it 1.93 each on average; Br2's p orbital along the axis of Vzz holds 1.88 electrons, and the two across it 1.91 each on average. These counts move charge from anions to cations, so they compare only between sites with like neighbours, and to about 0.03 electron. In our tests an imbalance of under 0.2 electron followed the gradient poorly."]}, "run_times": {"this_property": ["r²SCAN+rVV10 single point with electric field gradients (9 atoms, 135 k-points): 16 s on 4 vCPUs (Intel Xeon).", "r²SCAN+rVV10 single point (9 atoms, 135 k-points): 28 s on 4 vCPUs (Intel Xeon).", "Together these used 2.9 vCPU-minutes."]}}